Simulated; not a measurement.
{"formula": "NiCu3", "space_group": "R-3m", "property": "orbital make-up of the electronic states", "method": {"name": "r²SCAN, with Löwdin's projections of the states", "program": "our DFT code", "known_error": "In our tests on 61 crystals, our DFT code and VASP agreed within 0.05 eV on a centre and 1 point on a share nine times in ten, but another choice of orbitals often changes a share by 10 to 60% of itself, and typically moves a centre by 0.1 eV, or by 0.3 for an early metal's d and 0.7 for a metal's p."}, "notes": ["Our DFT code projects the states on free atoms' orbitals, made orthogonal by Löwdin's method, and our own script averages over energy, so counts and shares are approximate.", "A shell's centre is the mean energy of the middle 80% of its filled states, over all its element's atoms, and its marks are the means around their 10% and 90% points. Its count includes its share of the bonds, so a formally empty shell has one too.", "Energies are from the Fermi level, and states are counted down to −12 eV. A shell may have gaps between its marks, so its centre is a mean and needn't be a level. Weight in a distant band can pull a mark far out, and the centre too.", "Densities of states are of both spins, and are converged to about 5%, except beside narrow peaks and in dips. Those at the Fermi level are averaged over about 0.1 eV, so beside a steep edge they take in its tail.", "The rest of the states lies in shells that aren't named, such as most elements' outer s, or in no orbital, as between the atoms. Most metals' empty p shells aren't projected on, so their neighbours' counts and shares take in part of that weight."], "caution": "The crystal's structure or ground state is in some doubt; see the notes after the results.", "values": {"filled_shells": {"Ni 3d": {"electrons_per_atom": 8.9, "centre_eV": -1.73, "lower_mark_eV": -3.8, "upper_mark_eV": -0.5}, "Cu 3d": {"electrons_per_atom": 9.8, "centre_eV": -3.04, "lower_mark_eV": -4.6, "upper_mark_eV": -1.6}}, "states_at_the_fermi_level_per_eV_per_atom": 0.43, "mean_states_per_eV_per_atom_in_ranges_from_the_fermi_level": {"−1.5 to 0 eV": 1.21, "−0.3 to 0 eV": 0.48, "0 to 0.3 eV": 0.42, "0 to 1.5 eV": 0.34}, "shares_at_the_fermi_level_percent": {"Ni 3d": 51, "Cu 3d": 17, "the rest": 32}, "states_at_the_fermi_level_per_eV_per_atom_of_its_element": {"Ni 3d": 0.87, "Cu 3d": 0.098}}, "structure": {"cell": {"a": 2.503, "c": 24.64}, "sites": [["Ni", "3a", 0, 0, 0], ["Cu", "3b", 0, 0, 0.5], ["Cu", "6c", 0, 0, 0.251]], "relaxed_in": "r²SCAN", "starting_structure": "a calculated one from the Alexandria database"}, "ground_state": {"method": "r²SCAN", "program": "our DFT code", "energy_above_hull_meV_per_atom": 16, "magnetic_order": "ferromagnetic", "kind_of_order_is_decided_in_this_method": false}, "notes_on_the_results": {"notes": ["Within 1.5 eV of the Fermi level the density of states, per eV and atom and averaged over about 0.1 eV, is highest (1.75) at −0.90 eV. Within 1.5 eV of the Fermi level it is lowest (0.26) at the upper end of that range.", "The remaining notes are on the crystal's structure and ground state.", "The magnetic order is undecided, since the lowest states are too close to rank with confidence. DFT often gives a metal weak moments that the real one lacks, so this one's may not be real."]}, "run_times": {"this_property": ["Our DFT code, r²SCAN single point with density of states (4 atoms, 16×16×16 k-mesh, 30×30×30 k-mesh for the density of states, spin-polarised): 51 s on 16 vCPUs (AMD EPYC)."]}}